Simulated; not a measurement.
{"material": "R-3m PtTe(0001) on R3m NiS(02-21)", "family": "joints between two conductors", "design": {"substrate": "NiS", "film": "PtTe", "fit": 1}, "method": "One abrupt interface between two stoichiometric slabs in vacuum, at 0 K, with the film strained to the substrate. Indices are on the axes of each space group's standard setting. Each crystal was relaxed beforehand in r²SCAN+rVV10 in VASP. The learned potential PET-MAD ranked its faces and endings, and with D3 chose the arrangement, and but for magnetic metals and some other magnets set the film's thinning and inner displacements and each slab's far face, which DFT holds as they are. r²SCAN+rVV10 in our DFT code (PAW, 480 eV, dipole correction) relaxed up to 6 Å on each side of the interface, and the same atoms of each slab alone, for up to three pairs of endings. The values are those of the pair with the highest work of separation less the cost of its two cuts, which is the potential's less what the bare slabs gain in DFT.", "check_against_measurements": {"summary": "The works were compared with published values for 30 pairs. The 6 pairs of solid elements, whose values rest on estimated surface energies, were 0.27 J/m² off (root mean square), but the 24 of a metal on a carbide, nitride or boride, mostly measured as liquid drops and then raised by 28% (the median by which the solid metals' calculated surface energies exceed their liquids' measured surface tensions), were 1.3 J/m² too high on average, and their differences hardly beat predicting none (1.15 against 1.26 J/m²). The work functions of 41 faces, nearly all of elements, were 0.31 eV off, and 0.11 eV too low on average. Works between other compounds, and the distance, are unchecked. About a fifth of the library was added after this comparison: most of its magnets, ordered alloys and semimetals, every crystal of over 24 atoms, and those with Pr, Nd or a noble gas.", "properties": {"work of separation": {"bar": "missed, with an error in a change of 1.18 J/m², against a bar of 0.45 and 1.44 for predicting no change", "least_change_taken_as_resolved": "1.45 J/m²"}, "contact potential": {"bar": "missed, with an error in a change of 0.41 eV, against a bar of 0.30 and 0.82 for predicting no change", "least_change_taken_as_resolved": "0.45 eV"}}}, "warnings": ["Nothing tests how far the two crystals would react in time, or whether this interface could be grown. Other faces, endings or oxygen contents can give very different values."], "substrate": {"formula": "NiS", "space_group": "R3m", "lattice_lengths_A": [9.471, 9.471, 3.118], "face": "(02-21)", "cells_in_the_ending": 1, "outer_planes_before_relaxing": "Ni, S₂ at 0.9 Å, Ni₂ at 1.2 Å, S at 1.7 Å", "on_the_relaxed_bare_face": "each element's outermost atom lies at a depth of 0.0 Å for S and 0.6 Å for Ni", "bare_work_function_eV": 5.34}, "film": {"formula": "PtTe", "space_group": "R-3m", "lattice_lengths_A": [3.96, 3.96, 20.328], "face": "(0001)", "cells_in_the_ending": 1, "outer_planes_before_relaxing": "Te, Pt at 1.2 Å, Pt at 2.7 Å", "on_the_relaxed_bare_face": "each element's outermost atom lies at a depth of 0.0 Å for Te and 1.2 Å for Pt", "note": "The lattice lengths are the unstrained crystal's, and the bare levels the strained film's.", "bare_work_function_eV": 4.81}, "fit": "7 cells of PtTe(0001) on 3 of NiS(02-21), with [10-10] along [01-1-4], in 97.6 Å² and 146 atoms; the film is strained by +2.5% and +0.1% in the plane and −1.4% along its normal", "values": {"work_of_separation_J_per_m2": 0.78, "shortest_distance_across_A": 2.41, "contact_potential_eV": -0.53}, "standard_errors": {}, "definitions": {"work_of_separation_J_per_m2": "The energy to part the interface into two relaxed slabs, with the film still strained.", "shortest_distance_across_A": "The shortest distance between an atom of the substrate and one of the film.", "contact_potential_eV": "The film's work function less the substrate's, on the bare faces that join."}, "search": ["the learned potential PET-MAD, with D3's dispersion, relaxed 32 placings, and has a work of separation of 0.83 J/m² for this one", "NiS ends, before relaxing and in one cell of its face, in Ni, S₂ at 0.9 Å, Ni₂ at 1.2 Å, S at 1.7 Å", "PtTe ends, before relaxing and in one cell of its face, in Te, Pt at 1.2 Å, Pt at 2.7 Å"], "other_endings": [], "bonding": "shortest distance across 2.41 Å (Te–Ni, the film's atom first); contacts within 1.17 times their covalent radii and 0.7 Å of both atoms' shortest: Te–Ni 7.2 per nm² at 2.41–2.83 Å", "structure": {"cell_A": [[4.033, 5.561, 0.0], [-13.517, 5.561, 0.0], [0.0, 0.0, 38.4]], "symbols": "S Ni Ni S S Ni S Ni Ni S S Ni S Ni Ni S S Ni S Ni Ni S S Ni S Ni Ni S S Ni S Ni Ni S S Ni S Ni Ni S S Ni S Ni Ni S S Ni S Ni Ni S S Ni S Ni Ni S S Ni S Ni Ni S S Ni S Ni Ni S S Ni S Ni Ni S S Ni S Ni Ni S S Ni S Ni Ni S S Ni Te Pt Pt Te Te Pt Pt Te Te Pt Pt Te Te Pt Pt Te Te Pt Pt Te Te Pt Pt Te Te Pt Pt Te Te Pt Pt Te Te Pt Pt Te Te Pt Pt Te Te Pt Pt Te Te Pt Pt Te Te Pt Pt Te Te Pt Pt Te", "substrate_atoms": 90, "positions_from_the_learned_potential_A": [[-6.0, 7.85, 7.36], [-7.96, 7.28, 7.99], [-5.94, 5.82, 8.0], [-8.8, 9.3, 7.92], [-3.76, 5.65, 7.92], [-5.03, 9.19, 8.81], [-7.04, 6.43, 9.79], [-3.25, 5.75, 10.13], [-8.86, 9.82, 10.13], [-4.1, 7.8, 10.48], [-6.64, 9.65, 10.47], [-6.14, 7.67, 11.4], [-8.11, 4.95, 12.13], [-10.16, 4.25, 12.66], [-4.11, 8.35, 12.66], [-5.17, 6.29, 12.96], [-7.75, 8.16, 12.96], [-7.23, 6.17, 13.84], [-5.16, 9.02, 14.67], [-7.22, 8.29, 15.16], [-5.21, 6.83, 15.16], [-7.97, 10.37, 15.53], [-3.0, 6.77, 15.53], [-8.27, 4.73, 16.46], [-6.33, 7.42, 17.27], [-2.41, 6.82, 17.73], [-12.14, 5.4, 17.73], [-7.19, 3.34, 18.05], [-9.93, 5.32, 18.04], [-5.24, 8.91, 18.32], [-11.85, 7.85, 7.36], [-0.29, 1.72, 7.99], [-11.79, 5.82, 8.0], [-1.13, 3.74, 7.92], [-9.61, 5.65, 7.92], [-10.88, 9.19, 8.81], [0.63, 0.87, 9.79], [-9.1, 5.75, 10.13], [-1.19, 4.26, 10.13], [-9.95, 7.8, 10.48], [1.03, 4.09, 10.47], [-11.99, 7.67, 11.4], [-9.92, 10.51, 12.13], [1.54, 4.25, 12.66], [-9.96, 8.35, 12.66], [-11.02, 6.29, 12.96], [-0.08, 2.6, 12.96], [-13.07, 6.15, 13.81], [2.5, 3.47, 14.61], [0.41, 2.7, 15.1], [-11.03, 6.85, 15.11], [-0.48, 4.74, 15.33], [-8.83, 6.67, 15.49], [-10.03, 10.26, 16.22], [-12.06, 7.53, 17.06], [-8.5, 7.0, 17.68], [-0.07, 5.43, 17.33], [-9.38, 9.08, 17.95], [1.81, 5.97, 18.29], [1.98, 3.86, 18.07], [-4.19, 2.29, 7.36], [-2.11, 7.28, 7.99], [-0.09, 5.82, 8.0], [-6.98, 3.74, 7.92], [2.09, 5.65, 7.92], [-3.21, 3.63, 8.81], [-1.19, 6.43, 9.79], [2.6, 5.75, 10.13], [-7.04, 4.26, 10.13], [-2.28, 2.24, 10.48], [-4.82, 4.09, 10.47], [-4.32, 2.11, 11.4], [-2.26, 4.95, 12.13], [-4.31, 4.25, 12.66], [-2.29, 2.78, 12.66], [0.68, 6.29, 12.96], [-5.93, 2.6, 12.96], [-1.4, 6.17, 13.8], [-3.33, 3.46, 14.61], [-5.39, 2.76, 15.11], [0.61, 6.79, 15.1], [-6.26, 4.81, 15.48], [-1.2, 1.02, 15.33], [-2.47, 4.78, 16.22], [-4.44, 2.0, 17.05], [-0.67, 1.61, 17.33], [-6.04, 5.23, 17.67], [-0.74, 3.58, 18.29], [-3.8, 5.03, 17.95], [-2.8, 3.09, 18.06], [2.7, 6.03, 31.04], [-12.55, 5.74, 29.84], [-0.02, 2.28, 28.38], [-11.23, 7.56, 27.16], [-12.6, 5.72, 24.42], [-0.01, 2.27, 23.18], [2.67, 5.95, 21.74], [-12.59, 5.64, 20.46], [-4.62, 2.85, 31.04], [-2.32, 2.56, 29.84], [-3.3, 4.67, 28.38], [-1.0, 4.38, 27.16], [-2.3, 2.53, 24.44], [-3.32, 4.6, 23.21], [-4.77, 2.78, 21.75], [-2.47, 2.53, 20.64], [-0.96, 4.44, 31.04], [1.34, 4.15, 29.84], [0.36, 6.26, 28.38], [2.66, 5.97, 27.16], [1.31, 4.16, 24.44], [0.35, 6.25, 23.18], [-1.02, 4.39, 21.74], [1.35, 4.0, 20.64], [-7.91, 5.23, 31.04], [-5.61, 4.95, 29.84], [-6.59, 7.05, 28.38], [-4.29, 6.76, 27.16], [-5.62, 4.9, 24.43], [-6.61, 7.02, 23.24], [-7.97, 5.15, 21.83], [-5.74, 4.92, 20.53], [-4.25, 6.82, 31.04], [-1.95, 6.54, 29.84], [-6.96, 3.08, 28.38], [-4.66, 2.79, 27.16], [-1.95, 6.48, 24.42], [-7.01, 3.02, 23.26], [-4.29, 6.69, 21.78], [-2.03, 6.47, 20.46], [-11.19, 7.62, 31.04], [-8.89, 7.33, 29.84], [-9.87, 9.43, 28.38], [-7.57, 9.15, 27.16], [-8.93, 7.3, 24.43], [-9.93, 9.39, 23.21], [-11.21, 7.45, 21.74], [-8.88, 7.19, 20.53], [-7.53, 9.21, 31.04], [-5.23, 8.92, 29.84], [-10.25, 5.46, 28.38], [-7.95, 5.17, 27.16], [-5.26, 8.87, 24.51], [-10.28, 5.39, 23.26], [-7.65, 9.12, 21.78], [-5.31, 8.81, 20.73]], "relaxed_positions_A": [[-6.0, 7.85, 7.36], [-7.96, 7.28, 7.99], [-5.94, 5.82, 8.0], [-8.8, 9.3, 7.92], [-3.76, 5.65, 7.92], [-5.03, 9.19, 8.81], [-7.04, 6.43, 9.79], [-3.25, 5.75, 10.13], [-8.86, 9.82, 10.13], [-4.1, 7.8, 10.48], [-6.64, 9.65, 10.47], [-6.14, 7.67, 11.4], [-8.11, 4.95, 12.13], [-10.16, 4.25, 12.66], [-4.11, 8.35, 12.66], [-5.17, 6.29, 12.96], [-7.75, 8.16, 12.96], [-7.23, 6.16, 13.84], [-5.17, 9.01, 14.7], [-7.24, 8.26, 15.18], [-5.24, 6.81, 15.18], [-8.0, 10.35, 15.52], [-3.01, 6.74, 15.52], [-8.29, 4.71, 16.47], [-6.34, 7.39, 17.31], [-2.44, 6.77, 17.72], [-12.17, 5.35, 17.72], [-7.21, 3.29, 18.05], [-9.97, 5.29, 18.05], [-5.26, 8.89, 18.34], [-11.85, 7.85, 7.36], [-0.29, 1.72, 7.99], [-11.79, 5.82, 8.0], [-1.13, 3.74, 7.92], [-9.61, 5.65, 7.92], [-10.88, 9.19, 8.81], [0.63, 0.87, 9.79], [-9.1, 5.75, 10.13], [-1.19, 4.26, 10.13], [-9.95, 7.8, 10.48], [1.03, 4.09, 10.47], [-11.99, 7.67, 11.4], [-9.92, 10.51, 12.13], [1.54, 4.25, 12.66], [-9.96, 8.35, 12.66], [-11.02, 6.29, 12.96], [-0.08, 2.6, 12.96], [-13.08, 6.15, 13.8], [2.52, 3.45, 14.63], [0.44, 2.69, 15.11], [-11.05, 6.83, 15.13], [-0.47, 4.74, 15.35], [-8.84, 6.65, 15.5], [-10.07, 10.25, 16.25], [-12.08, 7.51, 17.06], [-8.52, 6.96, 17.71], [-0.16, 5.39, 17.41], [-9.4, 9.05, 17.95], [1.74, 5.94, 18.35], [1.95, 3.84, 18.08], [-4.19, 2.29, 7.36], [-2.11, 7.28, 7.99], [-0.09, 5.82, 8.0], [-6.98, 3.74, 7.92], [2.09, 5.65, 7.92], [-3.21, 3.63, 8.81], [-1.19, 6.43, 9.79], [2.6, 5.75, 10.13], [-7.04, 4.26, 10.13], [-2.28, 2.24, 10.48], [-4.82, 4.09, 10.47], [-4.32, 2.11, 11.4], [-2.26, 4.95, 12.13], [-4.31, 4.25, 12.66], [-2.29, 2.78, 12.66], [0.68, 6.29, 12.96], [-5.93, 2.6, 12.96], [-1.39, 6.16, 13.8], [-3.35, 3.46, 14.63], [-5.41, 2.73, 15.13], [0.6, 6.82, 15.11], [-6.27, 4.79, 15.5], [-1.2, 1.02, 15.35], [-2.47, 4.73, 16.24], [-4.44, 1.97, 17.06], [-0.68, 1.52, 17.41], [-6.07, 5.19, 17.7], [-0.74, 3.5, 18.35], [-3.82, 5.0, 17.95], [-2.81, 3.05, 18.08], [2.72, 6.04, 31.07], [-12.53, 5.75, 29.88], [0.0, 2.3, 28.41], [-11.21, 7.57, 27.19], [-12.6, 5.72, 24.4], [0.01, 2.29, 23.18], [2.69, 5.96, 21.74], [-12.58, 5.64, 20.45], [-4.6, 2.86, 31.07], [-2.3, 2.58, 29.88], [-3.28, 4.68, 28.41], [-0.98, 4.39, 27.19], [-2.27, 2.54, 24.44], [-3.32, 4.6, 23.2], [-4.78, 2.8, 21.72], [-2.47, 2.53, 20.67], [-0.94, 4.45, 31.07], [1.36, 4.17, 29.88], [0.38, 6.27, 28.41], [2.68, 5.98, 27.19], [1.31, 4.19, 24.44], [0.36, 6.28, 23.18], [-1.02, 4.41, 21.74], [1.36, 4.0, 20.67], [-7.89, 5.25, 31.07], [-5.59, 4.96, 29.88], [-6.57, 7.06, 28.41], [-4.27, 6.78, 27.19], [-5.62, 4.91, 24.41], [-6.6, 7.03, 23.24], [-7.96, 5.15, 21.83], [-5.75, 4.93, 20.51], [-4.23, 6.83, 31.07], [-1.93, 6.55, 29.88], [-6.94, 3.09, 28.41], [-4.64, 2.8, 27.19], [-1.95, 6.48, 24.4], [-7.01, 3.02, 23.26], [-4.29, 6.69, 21.76], [-2.03, 6.47, 20.45], [-11.17, 7.63, 31.07], [-8.87, 7.34, 29.88], [-9.85, 9.44, 28.41], [-7.55, 9.16, 27.19], [-8.93, 7.31, 24.41], [-9.93, 9.4, 23.2], [-11.19, 7.44, 21.73], [-8.86, 7.18, 20.51], [-7.51, 9.22, 31.07], [-5.21, 8.93, 29.88], [-10.23, 5.47, 28.41], [-7.93, 5.19, 27.19], [-5.26, 8.88, 24.51], [-10.28, 5.39, 23.26], [-7.64, 9.12, 21.76], [-5.31, 8.81, 20.75]], "largest_force_eV_per_A": 0.017}, "run_times": ["structure search with the learned potential PET-MAD and D3 (146 atoms): 379 s on 16 vCPUs (AMD EPYC).", "r²SCAN+rVV10 relaxation of a slab in our DFT code, 3 runs (56 to 146 atoms): 106 to 590 s each on 16 vCPUs (AMD EPYC).", "r²SCAN+rVV10 single point of a slab in our DFT code, 3 runs (56 to 146 atoms): 67 to 417 s each on 16 vCPUs (AMD EPYC, Intel Xeon)."]}